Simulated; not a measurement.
{"formula": "BaLa2CuO5", "space_group": "I4cm", "property": "magnetic ground state among collinear orders", "method": {"name": "r²SCAN+U (U = 3 eV on Cu)", "program": "dft", "known_error": "It can choose the wrong order, or give one to a crystal that really has none, and on three antiferromagnets of divalent Cu in our tests, r²SCAN with a U made the strongest coupling 1.3 to 1.9 times the measured one. Its competing phases and elements may have used any of our builds. Put on one zero, their energies agreed within 0.13 meV per atom in nine of ten, but about one magnetic run in fifty ended in another state."}, "notes": ["The moments are spins alone, and a site's is that within a sphere whose radius is about 0.4 of its atom's shortest bond.", "A label such as O3 counts that element's sites, in the structure's order.", "In our tests on ten oxides and oxychlorides of divalent Cu, the gap in r²SCAN with a U missed measured ones by 0.4 eV on average, and was from 1.0 too narrow to 0.4 too wide.", "With a U, an order of the d orbitals can distort a crystal far more than it really does."], "caution": "Some of these results are doubtful; see the notes after them.", "values": {"magnetic_order": "ferromagnetic", "kind_of_order_is_decided_in_this_method": false, "net_moment_μB_per_formula_unit": 1.0, "magnetisation_T": 0.084, "site_moments_μB": {"Cu": 0.63, "O3": 0.04, "O2": 0.11}, "list_of_orders": [{"order": "parallel spins", "energy_meV_per_magnetic_atom": 0}, {"order": "spins opposed in none of the Cu–Cu pairs at 4.86 Å and all at 5.83 Å", "energy_meV_per_magnetic_atom": 0.4}, {"order": "spins opposed in half of the Cu–Cu pairs at 4.86 Å and all at 5.83 Å", "energy_meV_per_magnetic_atom": 0.5}, {"order": "spins opposed in half of the Cu–Cu pairs at 4.86 Å and half at 5.83 Å", "energy_meV_per_magnetic_atom": 0.5}, {"order": "spins opposed in all of the Cu–Cu pairs at 4.86 Å and all at 5.83 Å", "energy_meV_per_magnetic_atom": 0.8}]}, "measured": ["Measured on La4Ba2Cu2O10 (La 422-phase, tetragonal P4/mbm): saturation moment per atom 0.95 μB (per Cu atom)."], "structure": {"cell": {"a": 6.879, "c": 11.658}, "sites": [["Ba", "4a", 0, 0, 0], ["La", "8c", 0.1738, 0.6738, 0.2488], ["Cu", "4b", 0.5, 0, 0.4948], ["O", "4a", 0, 0, 0.2502], ["O", "8c", 0.1416, 0.6416, 0.8831], ["O", "8c", 0.1434, 0.6434, 0.6192]], "relaxed_in": "r²SCAN+U (U = 3 eV on Cu)", "starting_structure": "a calculated one from the Alexandria database"}, "ground_state": {"method": "r²SCAN+U", "program": "dft", "energy_above_hull_meV_per_atom": 50}, "notes_on_the_results": {"notes": ["By their coarse meshes of k-points, the list's energies can be several meV off.", "The lowest orders that were compared lie within 1 meV per magnetic atom of each other, so in this method the crystal would order only below about 10 K, if at all, unless other pairs of spins couple more strongly.", "The crystal's relaxation began in space group I4/mcm with 18 atoms in the primitive cell, and didn't keep that symmetry.", "The crystal lies 50 meV per atom above another structure of this formula, one from our own calculations in space group P4/mbm.", "The magnetic order is undecided, since the lowest states are too close to rank with confidence. One of them has opposed spins and no net moment, and the values are for another.", "This is the lowest state found from eight collinear starts. The list's distances and energies, per Cu, are from rougher runs with fewer k-points, on the structure relaxed from parallel spins. With the full k-points, and relaxed only where that promised a gain, the best other state lies 0.4 meV per Cu higher. The gap depends on the order: in r²SCAN+U and on the same k-points, another state, with opposed spins and no net moment, has a gap that is 0.08 eV wider. The list leaves out further states, from +0.6 up.", "The electrons with a U may settle in several states, and this is the lowest that a search found in this cell. The orbitals with a U have less symmetry than the starting structure, and the atoms were free to follow. A run that starts from free atoms' orbitals, with high parallel spins, ends instead in a metal. That lies 29 meV per atom above the lowest state that a search of the orbitals finds, with both on a starting guess that a learned potential had relaxed and DFT hadn't."]}}